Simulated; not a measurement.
{"formula": "Pd8Ga2Sb", "space_group": "C2/m", "property": "relaxed structure and formation energy", "method": {"name": "r²SCAN", "program": "dft", "known_error": "On alloys and other crystals with few anions or none in our tests, it missed measured formation enthalpies by 0.05 eV per atom and volumes by 1.5% on average. Its competing phases and elements may have used any of our builds. Put on one zero, their energies agreed within 0.13 meV per atom in nine of ten, but about one magnetic run in fifty ended in another state."}, "notes": ["A learned potential took the relaxation's first steps, and DFT finished it. No distortion of lower symmetry was looked for, except any that an order of spins or orbitals brings, so the crystal may be unstable against one.", "The values with spin–orbit coupling rest on a further run, with no atom moved. All the others leave it out.", "The hull is built from a list of measured and predicted phases of these elements, in the same method. Most of those were relaxed by a learned potential and then loosely by DFT, which in a few left the potential's cell as it was.", "In our tests the cohesive energies of 22 transition metals missed by 0.4 eV per atom on average, and a compound carries its elements' errors in proportion.", "The states at the Fermi level are averaged over about 0.1 eV.", "A label such as Pd1 counts that element's sites, in the structure's order.", "The formation energy is relative to fcc Pd (ferromagnetic in r²SCAN, unlike the real metal; the moments lower that metal by about 10 meV per Pd atom), α-Ga and rhombohedral Sb.", "Our list of phases has no other structure of this formula, so none was compared."], "structure": {"cell": {"a": 14.278, "b": 4.08, "c": 6.213, "beta": 109.51}, "sites": [["Pd", "4i", 0.0977, 0, 0.4687], ["Pd", "4i", 0.1741, 0, 0.9405], ["Pd", "4i", 0.3194, 0, 0.7333], ["Pd", "4i", 0.4678, 0, 0.2491], ["Ga", "4i", 0.3034, 0, 0.323], ["Sb", "2a", 0, 0, 0]], "relaxed_in": "r²SCAN", "before_relaxation": {"source": "a calculated one from the Alexandria database", "space_group": "C2/m", "cell": {"a": 14.311, "b": 4.124, "c": 6.264, "beta": 109.06}, "sites": [["Pd", "4i", 0.0981, 0, 0.4677], ["Pd", "4i", 0.1745, 0, 0.9397], ["Pd", "4i", 0.3235, 0, 0.7408], ["Pd", "4i", 0.4671, 0, 0.2506], ["Ga", "4i", 0.3009, 0, 0.326], ["Sb", "2a", 0, 0, 0]]}}, "values": {"formation_energy_eV_per_atom": -0.492, "energy_above_hull_meV_per_atom": 26, "cohesive_energy_eV_per_atom": 4.22, "band_gap_eV": 0.0, "states_at_fermi_level_per_eV_per_atom": 0.38, "unenhanced_sommerfeld_coefficient_mJ_per_K2_per_mol_of_atoms": 0.9, "density_g_per_cm3": 10.83, "volume_Å3_per_atom": 15.51, "magnetic_order": "none", "formation_energy_with_spin_orbit_eV_per_atom": -0.487, "band_gap_with_spin_orbit_eV": 0.0, "states_at_fermi_level_with_spin_orbit_per_eV_per_atom": 0.39, "dimensions_of_bonding": 3, "is_polar": false, "nearest_neighbours_Å": {"Pd–Ga": 2.47, "Pd–Sb": 2.63}, "neighbours": {"Pd1": "2 Ga at 2.57 Å, 9 Pd at 2.76 to 3.04 Å and 1 Sb at 2.78 Å", "Pd2": "3 Ga (1 at 2.47 and 2 at 2.70 Å), 1 Sb at 2.63 Å and 8 Pd at 2.76 to 2.89 Å [distorted cuboctahedron]", "Pd3": "3 Ga (1 at 2.48 and 2 at 2.64 Å), 8 Pd at 2.78 to 3.20 Å and 2 Sb at 3.27 Å", "Pd4": "1 Ga at 2.54 Å, 2 Sb at 2.69 Å and 9 Pd at 2.79 to 3.20 Å", "Ga": "9 Pd at 2.47 to 2.70 Å", "Sb": "12 Pd (8 at 2.63 to 2.78 and 4 at 3.27 Å) [distorted cuboctahedron]"}, "shortest_distances_of_other_pairs_Å": {"Ga–Ga": 3.68}, "lowest_mixture_of_other_formulas": [{"formula": "Pd13Ga5", "space_group": "C2/m", "share_of_atoms": 0.623, "formation_energy_eV_per_atom": -0.558, "structure_is_from": "the Materials Project"}, {"formula": "Pd20Sb7", "space_group": "R-3", "share_of_atoms": 0.351, "formation_energy_eV_per_atom": -0.439, "structure_is_from": "the Materials Project"}, {"formula": "Pd2Ga", "space_group": "Pnma", "share_of_atoms": 0.026, "formation_energy_eV_per_atom": -0.645, "structure_is_from": "the Materials Project"}], "energy_above_that_mixture_meV_per_atom": 26}, "notes_on_the_results": {"notes": ["No lower state came from starting with parallel spins."]}, "run_times": {"relaxation_and_ground_state": ["The learned potential PET-MAD, first guess at the structure, which DFT may not use (11 atoms): 12 s on 4 vCPUs (Intel Xeon).", "r²SCAN single point, 2 runs (11 atoms): 16 s (200 k-points, light settings) and 18 s (72 k-points, spin-polarised) on 4 vCPUs (AMD EPYC).", "r²SCAN single point, 3 runs (11 atoms): from 12 s (560 k-points) to 13 s (200 k-points, spin-polarised, light settings) on 16 vCPUs (AMD EPYC), summing to 37 s.", "r²SCAN relaxation, 2 runs (11 atoms, 5 steps): 15 s (243 k-points) and 24 s (560 k-points) on 16 vCPUs (AMD EPYC).", "r²SCAN single point with band energies (11 atoms, 300 k-points, bands at 348 k-points): 20 s on 16 vCPUs (AMD EPYC).", "r²SCAN single point with density of states (11 atoms, 135 k-points, 1,080-point k-mesh for the density of states): 20 s on 16 vCPUs (Intel Xeon).", "r²SCAN+SOC single point with density of states (11 atoms, 135 k-points, 1,080-point k-mesh for the density of states): 60 s on 16 vCPUs (AMD EPYC).", "Together these used 50 vCPU-minutes."]}}